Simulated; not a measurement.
{"formula": "Sr4Ag2In", "space_group": "R-3m", "property": "electric field gradients and quadrupole couplings", "method": {"name": "r²SCAN", "program": "dft", "known_error": "In our tests on 74 crystals, 83 quadrupole couplings of various elements lay typically 10% from the measured ones, and within 25% four times in five, though small ones can be far off."}, "notes": ["The gradients are for atoms at rest. Vzz is the tensor's principal value of largest size. A coupling is the size of eQVzz/h, for the isotope's tabulated quadrupole moment Q (Stone, IAEA, INDC(NDS)-0833, 2021). A site's number counts its element's sites in the structure's order.", "Spin–orbit coupling is left out, which can move the gradients at and beside In. In our tests it moved some heavy elements' by next to nothing, and Bi's in Bi₂Se₃ by over half."], "caution": "Some of these results are doubtful; see the notes after them.", "values": {"sites": {"Sr1": {"Vzz_1e21_V_per_m2": -4.22, "asymmetry": 0.0, "isotope": "87Sr", "quadrupole_coupling_size_MHz": 31.1, "highest_NQR_line_MHz": 5.19}, "Sr2": {"Vzz_1e21_V_per_m2": 4.89, "asymmetry": 0.0, "isotope": "87Sr", "quadrupole_coupling_size_MHz": 36.1, "highest_NQR_line_MHz": 6.01}, "Ag": {"Vzz_1e21_V_per_m2": 0.19, "asymmetry": 0.0}, "In": {"Vzz_1e21_V_per_m2": 3.3, "asymmetry": 0.0, "Vzz_axis": "along c (towards a neighbouring Sr)", "isotope": "115In", "quadrupole_coupling_size_MHz": 61.6, "highest_NQR_line_MHz": 10.3}}}, "structure": {"cell": {"a": 5.606, "c": 26.98}, "sites": [["Sr", "6c", 0, 0, 0.1256], ["Sr", "6c", 0, 0, 0.3764], ["Ag", "6c", 0, 0, 0.2513], ["In", "3a", 0, 0, 0]], "relaxed_in": "r²SCAN", "starting_structure": "a calculated one from the Alexandria database"}, "ground_state": {"method": "r²SCAN", "program": "dft", "energy_above_hull_meV_per_atom": 69, "magnetic_order": "none"}, "notes_on_the_results": {"notes": ["By Löwdin's projections, In's p orbital along the axis of Vzz holds 0.82 electrons, and the two across it 0.87 each on average. These counts move charge from anions to cations, so they compare only between sites with like neighbours, and to about 0.03 electron. In our tests an imbalance of under 0.2 electron followed the gradient poorly.", "At Sr1, Sr2 and Ag, a coarser mesh of k-points may change the gradient by up to a quarter, or by 0.04 × 10²¹ V/m² where it is small."]}, "run_times": {"this_property": ["r²SCAN single point with electric field gradients (7 atoms, 1,728 k-points): 12 s on 16 vCPUs (AMD EPYC).", "r²SCAN single point with electric field gradients (7 atoms, 864 k-points): 25 s on 4 vCPUs (AMD EPYC).", "r²SCAN single point (7 atoms, 392 k-points): 20 s on 4 vCPUs (AMD EPYC).", "Together these used 6.2 vCPU-minutes."]}}